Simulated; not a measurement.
{"formula": "Mg30FeAlO32", "space_group": "P4/mmm", "property": "electric field gradients and quadrupole couplings", "method": {"name": "r²SCAN+U (U = 2.5 eV on Fe)", "program": "dft", "known_error": "In our tests on 74 crystals, none a known magnet or with a U, 83 quadrupole couplings lay typically 10% from the measured ones, but small ones can be far off, and in four salts with nearly degenerate d orbitals Fe's Mössbauer splittings were mostly 1.6 to 3 times too large."}, "notes": ["The gradients are for atoms at rest. Vzz is the tensor's principal value of largest size. A coupling is the size of eQVzz/h, for the isotope's tabulated quadrupole moment Q (Stone, IAEA, INDC(NDS)-0833, 2021). A site's number counts its element's sites in the structure's order.", "The remaining notes are on the crystal's structure and ground state.", "In our tests on oxides, the gap in r²SCAN with a U missed measured ones by 0.5 eV on average, and was about as often too wide as too narrow.", "r²SCAN+U can choose the wrong magnetic order, or give one to a crystal that really has none."], "caution": "Some of these results are doubtful; see the notes after them.", "structure": {"cell": {"a": 8.403, "c": 8.424}, "sites": [["Mg", "1a", 0, 0, 0], ["Mg", "1b", 0, 0, 0.5], ["Mg", "2e", 0, 0.5, 0.5], ["Mg", "2f", 0, 0.5, 0], ["Mg", "4j", 0.2511, 0.2511, 0], ["Mg", "4k", 0.25, 0.25, 0.5], ["Mg", "8s", 0.2504, 0, 0.2491], ["Mg", "8t", 0.2518, 0.5, 0.2467], ["Fe", "1c", 0.5, 0.5, 0], ["Al", "1d", 0.5, 0.5, 0.5], ["O", "2g", 0, 0, 0.2515], ["O", "2h", 0.5, 0.5, 0.2802], ["O", "4i", 0, 0.5, 0.2542], ["O", "4l", 0.2488, 0, 0], ["O", "4m", 0.2515, 0, 0.5], ["O", "4n", 0.2391, 0.5, 0], ["O", "4o", 0.2611, 0.5, 0.5], ["O", "8r", 0.2505, 0.2505, 0.2504]], "relaxed_in": "r²SCAN+U (U = 2.5 eV on Fe)", "starting_structure": "a calculated one from the Materials Project"}, "values": {"sites": {"Mg1": {"Vzz_1e21_V_per_m2": 0.43, "asymmetry": 0.01, "isotope": "25Mg", "quadrupole_coupling_size_MHz": 2.06, "highest_NQR_line_MHz": 0.617}, "Mg2": {"Vzz_1e21_V_per_m2": -0.32, "asymmetry": 0.0, "isotope": "25Mg", "quadrupole_coupling_size_MHz": 1.53, "highest_NQR_line_MHz": 0.46}, "Mg3": {"Vzz_1e21_V_per_m2": 1.66, "asymmetry": 0.3, "isotope": "25Mg", "quadrupole_coupling_size_MHz": 7.97, "highest_NQR_line_MHz": 2.35}, "Mg4": {"Vzz_1e21_V_per_m2": -1.6, "asymmetry": 0.38, "isotope": "25Mg", "quadrupole_coupling_size_MHz": 7.72, "highest_NQR_line_MHz": 2.25}, "Mg5": {"Vzz_1e21_V_per_m2": -0.23, "asymmetry": 0.59, "isotope": "25Mg", "quadrupole_coupling_size_MHz": 1.11, "highest_NQR_line_MHz": 0.314}, "Mg6": {"Vzz_1e21_V_per_m2": 0.183, "asymmetry": 0.18, "isotope": "25Mg", "quadrupole_coupling_size_MHz": 0.883, "highest_NQR_line_MHz": 0.263}, "Mg7": {"Vzz_1e21_V_per_m2": -0.094, "asymmetry": 0.12, "isotope": "25Mg", "quadrupole_coupling_size_MHz": 0.452, "highest_NQR_line_MHz": 0.135}, "Mg8": {"Vzz_1e21_V_per_m2": 0.41, "asymmetry": 0.04, "isotope": "25Mg", "quadrupole_coupling_size_MHz": 1.95, "highest_NQR_line_MHz": 0.586}, "Fe": {"Vzz_1e21_V_per_m2": -7.67, "asymmetry": 0.58}, "Al": {"Vzz_1e21_V_per_m2": -3.01, "asymmetry": 0.0, "Vzz_axis": "along c (towards a neighbouring O)", "isotope": "27Al", "quadrupole_coupling_size_MHz": 10.7, "highest_NQR_line_MHz": 3.2}, "O1": {"Vzz_1e21_V_per_m2": -0.028, "asymmetry": 0.38, "isotope": "17O", "quadrupole_coupling_size_MHz": 0.018, "highest_NQR_line_MHz": 0.005}, "O2": {"Vzz_1e21_V_per_m2": 2.54, "asymmetry": 0.05, "isotope": "17O", "quadrupole_coupling_size_MHz": 1.57, "highest_NQR_line_MHz": 0.471}, "O3": {"Vzz_1e21_V_per_m2": -0.11, "asymmetry": 0.83, "isotope": "17O", "quadrupole_coupling_size_MHz": 0.068, "highest_NQR_line_MHz": 0.018}, "O4": {"Vzz_1e21_V_per_m2": 0.34, "asymmetry": 0.26, "isotope": "17O", "quadrupole_coupling_size_MHz": 0.208, "highest_NQR_line_MHz": 0.062}, "O5": {"Vzz_1e21_V_per_m2": -0.32, "asymmetry": 0.28, "isotope": "17O", "quadrupole_coupling_size_MHz": 0.197, "highest_NQR_line_MHz": 0.058}, "O6": {"Vzz_1e21_V_per_m2": 0.68, "asymmetry": 0.77, "isotope": "17O", "quadrupole_coupling_size_MHz": 0.423, "highest_NQR_line_MHz": 0.116}, "O7": {"Vzz_1e21_V_per_m2": 2.3, "asymmetry": 0.27, "isotope": "17O", "quadrupole_coupling_size_MHz": 1.42, "highest_NQR_line_MHz": 0.421}, "O8": {"Vzz_1e21_V_per_m2": 0.25, "asymmetry": 0.09, "isotope": "17O", "quadrupole_coupling_size_MHz": 0.156, "highest_NQR_line_MHz": 0.047}}}, "ground_state": {"method": "r²SCAN+U", "program": "dft", "energy_above_hull_meV_per_atom": 40, "magnetic_order": "ferromagnetic", "kind_of_order_is_decided_in_this_method": false}, "notes_on_the_results": {"notes": ["By Löwdin's projections, Al's p orbital along the axis of Vzz holds 0.50 electrons, and the two across it 0.49 each on average. These counts move charge from anions to cations, so they compare only between sites with like neighbours, and to about 0.03 electron. In our tests an imbalance of under 0.2 electron followed the gradient poorly.", "The gradients are those of the magnetic state, whose order, uneven filling of the orbitals or slight distortion can give a site a gradient or an asymmetry that the structure's symmetry forbids. Where it makes a site's atoms differ, the largest is given. Vzz runs from +0.22 to +0.25 at O8. An NQR line leaves out the hyperfine field of that order, which would split it.", "Where the asymmetry is near 1, Vzz's sign and axis say little.", "The remaining notes are on the crystal's structure and ground state.", "The lowest calculated mixture of competing phases rests on the fitted energy of Fe, with which that metal's compounds are usually off by 0.1 eV for each of its atoms, and seldom by over 0.3. Alloys and other metal-rich compounds of Fe are left out in r²SCAN+U, and one of them might lower the mixture.", "The magnetic order is undecided, since the lowest states are too close to rank with confidence. The spins lie 8.4 Å or more apart and hardly couple, so they would be paramagnetic at all but the lowest temperatures.", "The electrons with a U may settle in several states, and this is the lowest that a search found in this cell."]}, "run_times": {"this_property": ["r²SCAN+U single point with electric field gradients (64 atoms, 96 k-points, spin-polarised): 1.7 min on 16 vCPUs (AMD EPYC).", "r²SCAN+U single point (64 atoms, 96 k-points, spin-polarised): 1.9 min on 16 vCPUs (AMD EPYC).", "Together these used 58 vCPU-minutes."]}}